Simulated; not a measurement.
{"formula": "TlSr2FeO5", "space_group": "Cmc2_1", "property": "Bader charges", "method": {"name": "r²SCAN+U (U = 2.5 eV on Fe), with Bader's analysis of the density", "program": "our DFT code", "known_error": "In our tests on over 100 crystals, our DFT code's and VASP's mean charges of an element differed by 0.01 e in the median, and by about 0.3 e at most, in perchlorates, where our DFT code's match a calculation with all the electrons."}, "notes": ["Sites are numbered by element in the order of the structure's list, and are given only where an element's atoms differ by 0.05 e or more.", "A Bader charge is not an oxidation state: in a salt it's usually smaller, and in an alloy it also counts how the atoms share the space.", "Our own script averages the atoms' charges, and gives any maximum of the density on a bond between two like atoms of a non-metal or metalloid to those atoms.", "The values leave out spin–orbit coupling.", "The remaining notes are on the crystal's structure and ground state.", "In our tests on oxides, the gap in r²SCAN with a U missed measured ones by 0.5 eV on average, and was about as often too wide as too narrow.", "r²SCAN+U can choose the wrong magnetic order, or give one to a crystal that really has none."], "caution": "The crystal's structure or ground state is in some doubt; see the notes after the results.", "structure": {"cell": {"a": 3.397, "b": 14.554, "c": 10.352}, "sites": [["Tl", "4a", 0, 0.2167, 0], ["Sr", "4a", 0, 0.1172, 0.2977], ["Sr", "4a", 0, 0.1282, 0.7159], ["Fe", "4a", 0, 0.4923, 0.5265], ["O", "4a", 0, 0.0479, 0.9631], ["O", "4a", 0, 0.2876, 0.3554], ["O", "4a", 0, 0.2957, 0.6409], ["O", "4a", 0, 0.3792, -0.0078], ["O", "4a", 0, 0.5021, 0.2065]], "relaxed_in": "r²SCAN+U (U = 2.5 eV on Fe)", "starting_structure": "a calculated one from the Alexandria database"}, "values": {"mean_charges_e": {"Tl": 1.49, "Sr": 1.6, "Fe": 1.75, "O": -1.29}, "charges_of_unlike_sites_e": {"O1": -1.3, "O2": -1.23, "O3": -1.21, "O4": -1.34, "O5": -1.37}, "mean_basin_volumes_Å3": {"Tl": 15.9, "Sr": 15.9, "Fe": 9.3, "O": 14.2}}, "ground_state": {"method": "r²SCAN+U", "program": "our DFT code", "energy_above_hull_meV_per_atom": 30, "magnetic_order": "antiferromagnetic"}, "notes_on_the_results": {"notes": ["The remaining notes are on the crystal's structure and ground state.", "The crystal's relaxation moved far from the starting structure."]}, "run_times": {"this_property": ["Our DFT code, r²SCAN+U single point with Bader charges (36 atoms, 96 k-points, spin-polarised): 2.7 min on 16 vCPUs (Intel Xeon)."]}}